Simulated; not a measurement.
{"formula": "Mg2MoRh5B2", "space_group": "P4/mbm", "property": "Bader charges", "method": {"name": "r²SCAN, with Bader's analysis of the density", "program": "our DFT code", "known_error": "In our tests on over 100 crystals, our DFT code's and VASP's mean charges of an element differed by 0.01 e in the median, and by about 0.3 e at most, in perchlorates, where our DFT code's match a calculation with all the electrons."}, "notes": ["Sites are numbered by element in the order of the structure's list, and are given only where an element's atoms differ by 0.05 e or more.", "A Bader charge is not an oxidation state: in a salt it's usually smaller, and in an alloy it also counts how the atoms share the space.", "Our own script averages the atoms' charges, and gives any maximum of the density on a bond between two like atoms of a non-metal or metalloid to those atoms.", "Electrons between the atoms, as in an electride, count as an atom's unless the density has a maximum there."], "values": {"mean_charges_e": {"Mg": 1.63, "Mo": 0.7, "Rh": -0.79, "B": -0.02}, "charges_of_unlike_sites_e": {"Rh1": -0.66, "Rh2": -0.82}, "mean_basin_volumes_Å3": {"Mg": 5.4, "Mo": 14.1, "Rh": 18.4, "B": 7.3}}, "structure": {"cell": {"a": 9.54, "c": 2.884}, "sites": [["Mg", "4g", 0.1776, 0.6776, 0], ["Mo", "2a", 0, 0, 0], ["Rh", "2c", 0, 0.5, 0.5], ["Rh", "8j", 0.0712, 0.2211, 0.5], ["B", "4g", 0.3787, 0.8787, 0]], "relaxed_in": "r²SCAN", "starting_structure": "a calculated one from the Alexandria database"}, "ground_state": {"method": "r²SCAN", "program": "our DFT code", "energy_above_hull_meV_per_atom": 51, "magnetic_order": "none"}, "run_times": {"this_property": ["Our DFT code, r²SCAN single point with Bader charges (20 atoms, 324 k-points): 15 s on 16 vCPUs (AMD EPYC)."]}}